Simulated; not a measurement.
{"formula": "Ca2ZnRhO6", "space_group": "C2/m", "property": "band gap", "method": {"name": "HSE06, without phonons or spin–orbit coupling", "program": "dft", "known_error": "In our one test on a magnet of a 4d or 5d metal HSE06's gap was about 2 eV wider than the measured one, and in 44 magnetic insulators of 3d metals it missed by 0.7 eV on average."}, "notes": ["Whether the gap is direct is judged in the zone of the magnetic cell, which is twice as large as the crystal's primitive cell and folds its bands.", "The remaining notes are on the crystal's structure and ground state.", "r²SCAN can choose the wrong magnetic order, or give one to a crystal that really has none."], "caution": "Some of these results are doubtful; see the notes after them.", "structure": {"cell": {"a": 9.393, "b": 5.427, "c": 5.498, "beta": 124.91}, "sites": [["Ca", "4i", 0.2493, 0, 0.7325], ["Zn", "2a", 0, 0, 0], ["Rh", "2d", 0, 0.5, 0.5], ["O", "4i", 0.2616, 0, 0.163], ["O", "8j", 0.0555, 0.2537, 0.3151]], "relaxed_in": "r²SCAN", "starting_structure": "a calculated one from the Alexandria database"}, "values": {"band_gap_eV": 1.23, "gap_type": "indirect", "least_direct_gap_eV": 1.3}, "ground_state": {"method": "r²SCAN", "program": "dft", "energy_above_hull_meV_per_atom": 70, "band_gap_eV": 0.41, "magnetic_order": "antiferromagnetic"}, "notes_on_the_results": {"notes": ["HSE06 can hold up moments and open a false gap in a compound of a 4d or 5d metal that is really a metal, as many ruthenates and molybdates are.", "The remaining notes are on the crystal's structure and ground state.", "The ground state leaves out spin–orbit coupling, which is strong on Rh, and can change or remove the moments, and with them the order and any gap."]}, "run_times": {"this_property": ["HSE06 single point with band energies (20 atoms, 32 k-points, bands at 3 k-points, spin-polarised): 43 s on 16 vCPUs (AMD EPYC)."]}}